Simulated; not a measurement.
{"formula": "HfPt2Ga2", "space_group": "Pmmn", "property": "relaxed structure and formation energy", "method": {"name": "r²SCAN", "program": "our DFT code", "known_error": "On alloys and other crystals with few anions or none in our tests, it missed measured formation enthalpies by 0.05 eV per atom and volumes by 1.5% on average. Its competing phases and elements may have used any of our builds. Put on one zero, their energies agreed within 0.13 meV per atom in nine of ten, but about one magnetic run in fifty ended in another state."}, "notes": ["A learned potential took the relaxation's first steps, and DFT finished it. No distortion of lower symmetry was looked for, except any that an order of spins or orbitals brings, so the crystal may be unstable against one.", "The values with spin–orbit coupling rest on a further run, with no atom moved. All the others leave it out. In our tests on six compounds, our DFT code and VASP differed by 0.01 eV per atom on average in the coupling's effect on the formation energy.", "The hull is built from a list of measured and predicted phases of these elements, in the same method. Most of those were relaxed by a learned potential and then loosely by DFT, which in a few left the potential's cell as it was.", "In our tests the cohesive energies of 22 transition metals missed by 0.4 eV per atom on average, and a compound carries its elements' errors in proportion.", "The states at the Fermi level are averaged over about 0.1 eV.", "A label such as Pt1 counts that element's sites, in the structure's order.", "The formation energy is relative to hcp Hf, fcc Pt and α-Ga.", "Our list of phases has no other structure of this formula, so none was compared."], "structure": {"origin_choice": 2, "cell": {"a": 4.343, "b": 4.38, "c": 9.388}, "sites": [["Hf", "2a", 0.25, 0.25, 0.1878], ["Pt", "2b", 0.25, 0.75, 0.0301], ["Pt", "2b", 0.25, 0.75, 0.6487], ["Ga", "2a", 0.25, 0.25, 0.5121], ["Ga", "2a", 0.25, 0.25, 0.8177]], "relaxed_in": "r²SCAN", "before_relaxation": {"source": "a calculated one from the Alexandria database", "space_group": "Pmmn", "origin_choice": 2, "cell": {"a": 4.383, "b": 4.403, "c": 9.46}, "sites": [["Hf", "2a", 0.25, 0.25, 0.1865], ["Pt", "2b", 0.25, 0.75, 0.0279], ["Pt", "2b", 0.25, 0.75, 0.6512], ["Ga", "2a", 0.25, 0.25, 0.5095], ["Ga", "2a", 0.25, 0.25, 0.8169]]}}, "values": {"formation_energy_eV_per_atom": -0.842, "energy_above_hull_meV_per_atom": 90, "cohesive_energy_eV_per_atom": 5.52, "band_gap_eV": 0.0, "states_at_fermi_level_per_eV_per_atom": 0.42, "unenhanced_sommerfeld_coefficient_mJ_per_K2_per_mol_of_atoms": 0.98, "density_g_per_cm3": 13.17, "volume_Å3_per_atom": 17.86, "magnetic_order": "none", "formation_energy_with_spin_orbit_eV_per_atom": -0.829, "band_gap_with_spin_orbit_eV": 0.0, "states_at_fermi_level_with_spin_orbit_per_eV_per_atom": 0.41, "dimensions_of_bonding": 3, "is_polar": false, "nearest_neighbours_Å": {"Pt–Ga": 2.54, "Hf–Pt": 2.64}, "neighbours": {"Hf": "6 Pt (2 at 2.64, 2 at 2.66 and 2 at 2.98 Å) and 5 Ga (1 at 3.04 and 4 at 3.08 Å)", "Pt1": "4 Ga (2 at 2.60 and 2 at 2.96 Å), 4 Hf (2 at 2.64 and 2 at 2.98 Å) and 4 Pt at 3.14 Å", "Pt2": "6 Ga (2 at 2.54, 2 at 2.64 and 2 at 2.70 Å) and 2 Hf at 2.66 Å", "Ga1": "4 Pt (2 at 2.54 and 2 at 2.64 Å), 5 Ga (1 at 2.87 and 4 at 3.09 Å) and 1 Hf at 3.04 Å", "Ga2": "6 Pt (2 at 2.60, 2 at 2.70 and 2 at 2.96 Å), 1 Ga at 2.87 Å and 4 Hf at 3.08 Å"}, "lowest_mixture_of_other_formulas": [{"formula": "Pt2HfGa", "space_group": "P6_3/mmc", "share_of_atoms": 0.4, "formation_energy_eV_per_atom": -1.076, "structure_is_from": "Alexandria"}, {"formula": "PtGa2", "space_group": "Fm-3m", "share_of_atoms": 0.3, "formation_energy_eV_per_atom": -0.63, "structure_is_from": "the Materials Project"}, {"formula": "HfPtGa", "space_group": "P-62c", "share_of_atoms": 0.3, "formation_energy_eV_per_atom": -1.044, "structure_is_from": "the Materials Project"}], "energy_above_that_mixture_meV_per_atom": 90}, "notes_on_the_results": {"notes": ["No lower state came from starting with parallel or opposed spins."]}, "run_times": {"relaxation_and_ground_state": ["The learned potential PET-MAD, first guess at the structure, which DFT may not use (10 atoms): 16 s on 4 vCPUs (AMD EPYC).", "Our DFT code, r²SCAN single point, 10 runs (10 atoms): from 16 s (180 k-points, light settings) to 50 s (180 k-points, spin-polarised, light settings) on 4 vCPUs (Intel Xeon), summing to 4.5 min.", "Our DFT code, r²SCAN single point, 4 runs (20 atoms, spin-polarised, light settings): from 12 s (108 k-points) to 27 s (90 k-points) on 16 vCPUs, summing to 77 s.", "Our DFT code, r²SCAN relaxation, 2 runs (10 atoms): 7 s (210 k-points, 6 steps) and 31 s (486 k-points, 5 steps) on 16 vCPUs.", "Our DFT code, r²SCAN single point with band energies (10 atoms, 252 k-points, bands at 228 k-points): 15 s on 16 vCPUs (Intel Xeon).", "Our DFT code, r²SCAN single point with density of states (10 atoms, 147 k-points, 1,176-point k-mesh for the density of states): 6 s on 16 vCPUs (AMD EPYC).", "Our DFT code, r²SCAN+SOC single point with density of states (10 atoms, 147 k-points, 1,176-point k-mesh for the density of states): 27 s on 16 vCPUs (AMD EPYC).", "Together these used 63 vCPU-minutes."]}}